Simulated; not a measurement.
{"formula": "TaFeAl", "space_group": "Imma", "property": "relaxed structure and formation energy", "method": {"name": "r²SCAN", "program": "dft", "known_error": "On magnetic metals in our tests, it missed measured formation enthalpies by 0.08 eV per atom and volumes by 2% on average. Its competing phases and elements may have used any of our builds. Put on one zero, their energies agreed within 0.13 meV per atom in nine of ten, but about one magnetic run in fifty ended in another state."}, "notes": ["A learned potential took the relaxation's first steps, and DFT finished it. No distortion of lower symmetry was looked for, except any that an order of spins or orbitals brings, so the crystal may be unstable against one.", "The values with spin–orbit coupling rest on a further run, with no atom moved and the spins started along c. All the others leave it out.", "The hull is built from a list of measured and predicted phases of these elements, in the same method. Most of those were relaxed by a learned potential and then loosely by DFT, which in a few left the potential's cell as it was.", "In our tests the cohesive energies of 22 transition metals missed by 0.4 eV per atom on average, and a compound carries its elements' errors in proportion.", "The states at the Fermi level are averaged over about 0.1 eV.", "The formation energy is relative to bcc Ta, ferromagnetic bcc Fe and fcc Al.", "r²SCAN puts the magnetic metals Cr, Fe and Co too low in energy beside many of their compounds, so one that has been made can seem unstable, most of all where that element is among its competing phases. In our tests, the formation energies of CoSb, Co₂P, Zr₂Co, HfCo₂, FeGe, FeSi and Cr₃Si lay about 0.1 to 0.2 eV per atom above measured ones, but those of Pt's alloys with Cr or Fe (CrPt₃, FePt, FePt₃ and Fe₃Pt) lay about as far below.", "r²SCAN can give a metal moments that are too large, or that the real one lacks, and can choose the wrong order."], "caution": "Some of these results are doubtful; see the notes after them.", "values": {"formation_energy_eV_per_atom": -0.314, "energy_above_hull_meV_per_atom": 1, "cohesive_energy_eV_per_atom": 5.72, "band_gap_eV": 0.0, "states_at_fermi_level_per_eV_per_atom": 0.48, "unenhanced_sommerfeld_coefficient_mJ_per_K2_per_mol_of_atoms": 1.14, "density_g_per_cm3": 10.21, "volume_Å3_per_atom": 14.29, "magnetic_order": "antiferromagnetic", "kind_of_order_is_decided_in_this_method": true, "net_moment_μB_per_formula_unit": 0.0, "formation_energy_with_spin_orbit_eV_per_atom": -0.317, "band_gap_with_spin_orbit_eV": 0.0, "states_at_fermi_level_with_spin_orbit_per_eV_per_atom": 0.49, "dimensions_of_bonding": 3, "is_polar": false, "nearest_neighbours_Å": {"Fe–Fe": 2.44, "Fe–Al": 2.47, "Ta–Al": 2.89}, "neighbours": {"Ta": "6 Al (4 at 2.89 and 2 at 2.90 Å), 6 Fe (2 at 2.90 and 4 at 2.92 Å) and 4 Ta (2 at 2.99 and 2 at 3.07 Å)", "Fe": "2 Fe at 2.44 Å, 4 Al at 2.47 Å and 6 Ta (2 at 2.90 and 4 at 2.92 Å) [icosahedron]", "Al": "4 Fe at 2.47 Å, 2 Al at 2.51 Å and 6 Ta (4 at 2.89 and 2 at 2.90 Å) [icosahedron]"}, "lowest_mixture_of_other_formulas": [{"formula": "Fe2TaAl", "space_group": "Fm-3m", "share_of_atoms": 0.571, "formation_energy_eV_per_atom": -0.289, "structure_is_from": "the Materials Project"}, {"formula": "Ta2FeAl3", "space_group": "P6_3/mmc", "share_of_atoms": 0.286, "formation_energy_eV_per_atom": -0.37, "structure_is_from": "OQMD"}, {"formula": "Ta2Al", "space_group": "P4_2/mnm", "share_of_atoms": 0.143, "formation_energy_eV_per_atom": -0.302, "structure_is_from": "the Materials Project"}], "energy_above_that_mixture_meV_per_atom": 1}, "structure": {"cell": {"a": 4.888, "b": 5.021, "c": 6.99}, "sites": [["Ta", "4e", 0, 0.25, 0.6265], ["Fe", "4c", 0.25, 0.25, 0.25], ["Al", "4a", 0, 0, 0]], "relaxed_in": "r²SCAN", "before_relaxation": {"source": "a calculated one from the Alexandria database", "space_group": "Imma", "cell": {"a": 4.904, "b": 5.031, "c": 6.914}, "sites": [["Ta", "4e", 0, 0.25, 0.6236], ["Fe", "4c", 0.25, 0.25, 0.25], ["Al", "4a", 0, 0, 0]]}}, "notes_on_the_results": {"notes": ["Another structure of this formula, one from the Materials Project in space group Amm2, lies 8 meV per atom above the crystal.", "In its magnetic order, a distortion shifts atoms by up to 0.01 Å, which is averaged out in the structure that is given."]}, "run_times": {"relaxation_and_ground_state": ["The learned potential PET-OMat, first guess at the structure, which DFT may not use (6 atoms): 8 s on 4 vCPUs (AMD EPYC).", "r²SCAN single point, 8 runs (6 atoms): from 6 s (5×5×5 k-mesh, spin-polarised) to 20 s (10×10×10 k-mesh, spin-polarised) on 4 vCPUs (AMD EPYC), summing to 98 s.", "r²SCAN single point, 16 runs (spin-polarised): from 9 s (12 atoms, 256 k-points, light settings) to 31 s (24 atoms, 128 k-points, light settings) on 16 vCPUs (AMD EPYC), summing to 4.3 min.", "r²SCAN relaxation, 4 runs (spin-polarised): from 12 s (6 atoms, 8×8×8 k-mesh, 6 steps) to 24 s (12 atoms, 240 k-points, 6 steps) on 16 vCPUs (AMD EPYC), summing to 73 s.", "r²SCAN single point with band energies (24 atoms, 256 k-points, bands at 137 k-points, spin-polarised): 92 s on 16 vCPUs (AMD EPYC).", "r²SCAN single point with density of states (24 atoms, 64 k-points, 512-point k-mesh for the density of states, spin-polarised): 34 s on 16 vCPUs (AMD EPYC).", "r²SCAN+SOC single point with density of states (24 atoms, 64 k-points, 512-point k-mesh for the density of states): 2.2 min on 16 vCPUs (AMD EPYC).", "Together these used 2.7 vCPU-hours."]}}